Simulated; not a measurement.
{"formula": "Rb2SbB3O8", "space_group": "P2_1/c", "property": "Mössbauer parameters", "of": {"nucleus": "121Sb"}, "method": {"name": "r²SCAN", "program": "dft", "known_error": "In our tests its isomer shifts missed 16 measured ones by 0.5 mm/s on average, and its quadrupole couplings missed 83 measured ones of various elements, three of them Sb's, by 10% in the median."}, "notes": ["The parameters are for atoms at rest. Velocities are for the γ ray of 37.13 keV. The coupling is eQVzz, for the ground level's tabulated quadrupole moment Q of −543 mb (Stone, IAEA, INDC(NDS)-0833, 2021).", "The isomer shift is against InSb, from the density at the nucleus by a straight line that is fitted to the measured shifts of 16 sites. In our tests that line put InSb itself at +0.47 mm/s, and not at zero. How well it ranks similar crystals hasn't been tested.", "Spin–orbit coupling is left out, which can move the gradients at and beside Sb. In our tests it moved some heavy elements' by next to nothing, and Bi's in Bi₂Se₃ by over half.", "The remaining notes are on the crystal's structure and ground state.", "The gap in r²SCAN is typically 20 to 30% too narrow, by our tests."], "values": {"sites": {"Sb": {"isomer_shift_mm_per_s": 8.69, "quadrupole_coupling_mm_per_s": 6.18, "Vzz_1e21_V_per_m2": -14.1, "asymmetry": 0.25, "Vzz_axis": "towards a neighbouring O"}}}, "structure": {"cell": {"a": 5.97, "b": 11.368, "c": 11.376, "beta": 103.67}, "sites": [["Rb", "4e", 0.2103, 0.0995, 0.416], ["Rb", "4e", 0.2504, 0.0977, 0.0175], ["Sb", "4e", 0.3695, 0.6902, 0.7193], ["B", "4e", 0.0989, 0.1666, 0.7073], ["B", "4e", 0.2423, 0.7405, 0.4468], ["B", "4e", 0.3332, 0.5237, 0.2046], ["O", "4e", 0.0155, 0.736, 0.9015], ["O", "4e", 0.0479, 0.6526, 0.7068], ["O", "4e", 0.1507, 0.0499, 0.6631], ["O", "4e", 0.2907, 0.641, 0.1806], ["O", "4e", 0.3094, 0.2276, 0.7701], ["O", "4e", 0.3078, 0.6614, 0.5416], ["O", "4e", 0.4159, 0.7153, 0.8979], ["O", "4e", 0.4506, 0.5175, 0.7403]], "relaxed_in": "r²SCAN", "starting_structure": "a measured one from the Crystallography Open Database"}, "ground_state": {"method": "r²SCAN", "program": "dft", "energy_above_hull_meV_per_atom": 0, "magnetic_order": "none"}, "notes_on_the_results": {"notes": ["By Löwdin's projections, Sb's valence shell holds 0.96 s and 1.72 p electrons, of which the p orbital along the axis of Vzz holds 0.58 electrons, and the two across it 0.57 each on average. These counts move charge from anions to cations, so they compare only between sites with like neighbours, and to about 0.03 electron. In our tests an imbalance of under 0.2 electron followed the gradient poorly. In a few test crystals an s electron was worth about −19 mm/s of shift, and a p electron +1."]}, "run_times": {"this_property": ["r²SCAN single point with electric field gradients (56 atoms, 56 k-points): 36 s on 16 vCPUs (AMD EPYC).", "r²SCAN single point (56 atoms, 56 k-points): 39 s on 16 vCPUs (AMD EPYC).", "Together these used 20 vCPU-minutes."]}}